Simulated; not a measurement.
{"formula": "VCoB", "space_group": "P-62m", "property": "magnetic ground state among collinear orders", "method": {"name": "r²SCAN", "program": "dft", "known_error": "On metals of V to Ni other than oxides and halides in our tests, it told rightly whether a magnet has a net moment or is an antiferromagnet in 82 of 96, made strong magnets' net moments 14% too large on average, and gave moments to 13 of 22 that have no magnetic order. Its competing phases and elements may have used any of our builds. Put on one zero, their energies agreed within 0.13 meV per atom in nine of ten, but about one magnetic run in fifty ended in another state."}, "notes": ["The moments are spins alone, and a site's is that within a sphere whose radius is about 0.4 of its atom's shortest bond.", "A label such as B2 counts that element's sites, in the structure's order.", "The polarisation is averaged over about 0.1 eV.", "Moments that are too large can reverse the polarisation's sign, as they do in iron.", "r²SCAN puts the magnetic metals Cr, Fe and Co too low in energy beside many of their compounds, so one that has been made can seem unstable, most of all where that element is among its competing phases.", "In our tests r²SCAN made most magnetic metals' net moments too large, a few by over half. A weak moment can be several times too large, and even a large one may not be real."], "caution": "Some of these results are doubtful; see the notes after them.", "values": {"magnetic_order": "ferromagnetic", "kind_of_order_is_decided_in_this_method": true, "net_moment_μB_per_formula_unit": 1.61, "magnetisation_T": 0.66, "site_moments_μB": {"V": 0.47, "Co": 1.13, "B2": -0.07}, "spin_polarisation_at_fermi_level_percent": 47, "list_of_orders": [{"order": "parallel spins", "energy_meV_per_magnetic_atom": 0}, {"order": "spins opposed in 2/3 of the Co–V pairs at 2.45 Å, none of the Co–Co pairs at 2.50 Å, none at 2.95 Å and 2/3 at 3.82 Å", "energy_meV_per_magnetic_atom": 34}, {"order": "spins opposed in none of the Co–Co pairs at 2.50 Å, all at 2.95 Å and none at 3.82 Å (no moment on V)", "energy_meV_per_magnetic_atom": 52}]}, "structure": {"cell": {"a": 5.771, "c": 2.946}, "sites": [["V", "3f", 0.4108, 0, 0], ["Co", "3g", 0.7497, 0, 0.5], ["B", "1a", 0, 0, 0], ["B", "2d", "1/3", "2/3", 0.5]], "relaxed_in": "r²SCAN", "starting_structure": "a calculated one from the Open Quantum Materials Database"}, "ground_state": {"method": "r²SCAN", "program": "dft", "energy_above_hull_meV_per_atom": 66}, "notes_on_the_results": {"notes": ["By their coarse meshes of k-points, the list's energies can be several meV off.", "This is the lowest state found from 11 collinear starts. The list's distances and energies, per Co, are from rougher runs with fewer k-points, on the structure relaxed from parallel spins. With the two compared states relaxed and with the full k-points, the best other state lies 33 meV per Co higher. The list leaves out further states, from +71 up."]}}